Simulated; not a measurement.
{"material": "amorphous Si₅₅H₄₅ at 2.042 g/cm³", "family": "covalent amorphous films", "design": {"base": "Si", "second": "H", "second_percent": 45, "third": null, "third_percent": 0, "fourth": null, "fourth_percent": 0, "packing": 99}, "nominal_atomic_percent": {"H": 45.0, "Si": 55.0}, "method": "One cell of this glass, which learned potentials quenched from the melt and DFT then relaxed. One cell's values scatter about the glass's. Springs hindered gas molecules from forming while it was hot, and where there is Si they also hinder any O from bonding to C or H. The density is an input. So fast a quench leaves far more dangling bonds than a real film has, and the composition may really crystallise or unmix. VASP then calculated the cells in r²SCAN+rVV10 at one k-point, without spin. A cell counts as relaxed if no force is over 0.15 eV/Å. A learned potential proposes how the ions follow a strain or a field, and directions in which it slides are pinned. That can leave one cell's modulus a fifth too high. The moduli are Voigt's averages, an upper bound. Neighbours are counted within 0.4 Å of the sum of their covalent radii but not across four-membered rings, and their means are over the atoms other than hydrogen. The mean bond length averages each kind of bond's median, and leaves out bonds to hydrogen. The formation energy is from the elements' crystals and molecules, whose runs had their own cutoff and k-meshes, with no correction. The electrons' responses are plain r²SCAN's. The spectrum is of independent electrons on a finer mesh, with the empty bands raised by HSE06's shift. The index is at 633 nm, from ε∞ in a finite field, with that spectrum's dispersion. A defect's absorption can pull a cell's index below √ε∞.", "check_against_measurements": {"summary": "Against measurements on deposited films, at their measured densities, this method's mean error, and its root-mean-square error in a change, were: Young's modulus 15% high and 31% (9 cases, and 4 with no value); index 31% high and 76% (10 cases, and 7 with no value); dielectric constant κ 4% low and 23% (13 cases, and 1 with no value). Over amorphous materials of all sorts, they were 1% high and 2% for 50 bond lengths, and 1% high and 13% for 53 coordination numbers. The index did no better than predicting no change. No formation energy or thermal conductivity was compared.", "properties": {"Young's modulus": {"bar": "missed, with an error in a change of 31%, against a bar of 22% and 143% for predicting no change", "least_change_taken_as_resolved": "37%"}, "dielectric constant κ": {"bar": "missed, with an error in a change of 23%, against a bar of 15% and 40% for predicting no change", "least_change_taken_as_resolved": "27%"}, "mean bond length": {"bar": "missed, with an error in a change of 2.7% among films, against a bar of 2% and 22% for predicting no change", "least_change_taken_as_resolved": "4%"}, "mean coordination number": {"bar": "missed, with an error in a change of 13% (15% among films), against a bar of 10% and 69% for predicting no change", "least_change_taken_as_resolved": "17%"}}, "failed": {"refractive index": "an error in a change of 76%, against a bar of 3.5% and 18% for predicting no change"}}, "atoms_in_the_cell": {"H": 66, "Si": 81}, "density_g_per_cm3": 2.042, "youngs_modulus_gpa": 70.995, "mean_coordination": 4.0, "mean_bond_length_angstrom": 2.315, "formation_energy_ev_per_atom": 0.192, "pressure_gpa": 5.641, "bulk_modulus_gpa": 55.809, "shear_modulus_gpa": 27.561, "failures": [], "structure_from_the_learned_potential": {"cubic_cell_side_angstrom": 12.394, "positions_angstrom": {"H": [[0.238, 4.522, 2.429], [11.56, 2.074, 0.117], [4.374, 10.093, 9.525], [0.493, 1.857, 1.997], [9.4, 4.798, 11.74], [11.145, 5.219, 0.667], [1.489, 11.964, 7.14], [2.133, 5.017, 8.45], [10.991, 3.018, 1.799], [1.949, 9.687, 7.383], [5.963, 6.894, 5.676], [7.827, 4.216, 8.783], [5.078, 0.63, 9.904], [6.052, 3.397, 9.184], [2.33, 3.34, 4.671], [11.392, 4.865, 10.925], [1.914, 1.034, 5.718], [10.347, 7.137, 1.801], [0.627, 4.387, 12.386], [4.211, 8.915, 7.282], [6.398, 4.434, 4.449], [8.376, 8.453, 2.715], [4.738, 2.2, 7.646], [7.028, 3.142, 2.497], [11.714, 8.208, 3.161], [2.374, 7.392, 6.975], [3.754, 3.581, 9.422], [12.132, 10.278, 7.694], [1.479, 2.078, 0.078], [7.807, 2.334, 8.255], [9.643, 3.214, 12.013], [6.724, 8.098, 12.368], [2.571, 11.205, 9.112], [7.493, 1.163, 12.272], [7.062, 4.321, 6.74], [1.865, 5.162, 6.179], [4.795, 5.518, 6.555], [2.898, 8.274, 9.136], [7.699, 3.293, 10.814], [2.618, 10.508, 11.286], [9.275, 10.911, 4.871], [3.289, 3.809, 6.845], [8.941, 8.215, 0.618], [2.261, 2.265, 2.569], [11.959, 12.045, 5.389], [0.578, 6.742, 6.742], [0.289, 10.106, 5.513], [11.347, 7.415, 5.303], [6.213, 1.0, 8.541], [3.204, 1.304, 8.798], [5.183, 3.372, 3.072], [9.833, 9.264, 8.072], [10.72, 9.673, 5.904], [11.099, 0.394, 1.677], [11.017, 11.643, 11.377], [10.922, 9.778, 0.945], [3.232, 4.395, 3.576], [7.77, 8.633, 5.168], [3.682, 7.647, 5.164], [0.309, 10.509, 11.948], [11.137, 10.838, 3.4], [0.438, 9.284, 9.713], [9.16, 12.243, 10.066], [2.446, 11.005, 5.092], [9.926, 7.211, 3.682], [0.05, 0.447, 11.386]], "Si": [[5.977, 10.888, 12.106], [7.288, 9.122, 9.147], [6.731, 0.652, 3.368], [4.327, 11.628, 6.319], [9.693, 11.169, 3.479], [3.603, 5.264, 2.447], [1.91, 1.806, 9.322], [0.872, 7.679, 0.801], [4.302, 7.564, 11.454], [10.312, 8.594, 6.826], [10.514, 5.319, 7.948], [5.389, 6.721, 2.785], [11.607, 0.966, 4.788], [4.283, 2.822, 6.381], [1.532, 4.066, 9.423], [9.733, 2.935, 2.568], [3.475, 7.777, 7.881], [12.274, 7.252, 4.157], [6.395, 10.775, 3.359], [6.348, 3.593, 5.665], [3.01, 11.643, 1.78], [7.529, 6.083, 2.318], [2.881, 11.84, 11.898], [5.285, 5.411, 11.502], [10.279, 11.265, 10.154], [11.639, 4.244, 9.603], [8.451, 5.544, 8.913], [3.708, 4.245, 0.347], [5.041, 6.091, 7.899], [12.219, 4.983, 3.782], [8.742, 0.458, 0.299], [9.173, 1.845, 7.983], [9.399, 1.087, 5.591], [11.219, 6.698, 0.701], [9.338, 11.915, 7.227], [8.256, 9.872, 2.315], [4.899, 0.376, 11.348], [7.149, 7.131, 7.929], [5.342, 9.408, 10.417], [1.422, 10.065, 4.563], [4.875, 10.342, 1.707], [11.895, 7.143, 7.668], [7.909, 3.952, 1.613], [8.933, 6.032, 11.071], [11.397, 11.467, 8.167], [5.248, 2.065, 2.371], [10.82, 2.107, 9.56], [0.96, 11.02, 2.52], [6.174, 0.205, 7.302], [12.245, 0.667, 2.572], [10.081, 4.275, 4.397], [7.879, 7.232, 0.342], [0.044, 1.109, 8.234], [10.288, 3.478, 6.547], [0.012, 9.814, 0.824], [6.885, 3.741, 11.963], [12.353, 2.484, 6.354], [8.236, 10.588, 0.095], [3.242, 1.216, 2.937], [5.245, 7.854, 4.822], [2.518, 11.03, 7.642], [8.909, 6.247, 4.168], [5.872, 10.039, 5.48], [3.326, 1.03, 5.23], [2.484, 7.295, 2.347], [4.992, 4.393, 9.457], [10.295, 1.908, 11.779], [4.365, 8.153, 1.317], [1.936, 7.081, 11.242], [2.067, 7.88, 4.504], [7.124, 1.42, 5.494], [5.1, 2.372, 0.111], [1.389, 1.047, 11.414], [0.212, 7.81, 9.79], [7.369, 10.643, 7.344], [1.267, 4.093, 5.355], [8.888, 0.785, 2.597], [1.814, 4.784, 11.587], [9.116, 9.381, 10.671], [8.383, 7.55, 5.998], [10.614, 7.609, 11.022]]}}, "structure_relaxed_by_dft": {"cubic_cell_side_angstrom": 12.394, "positions_angstrom": {"H": [[0.142, 4.485, 2.493], [11.596, 1.993, 0.148], [4.369, 10.153, 9.597], [0.426, 1.666, 1.809], [9.376, 4.836, 11.73], [11.102, 5.18, 0.61], [1.494, 11.924, 7.117], [2.168, 5.056, 8.477], [10.988, 2.911, 1.889], [2.038, 9.637, 7.403], [6.378, 6.882, 5.463], [7.897, 4.25, 8.698], [5.024, 0.554, 9.905], [6.138, 3.366, 9.198], [2.171, 3.365, 4.641], [11.422, 4.982, 10.895], [1.923, 1.057, 5.753], [10.248, 7.079, 1.75], [0.581, 4.349, 12.377], [4.374, 8.971, 7.521], [6.552, 4.431, 4.39], [8.457, 8.515, 2.721], [4.707, 2.338, 7.581], [7.02, 3.158, 2.538], [11.552, 8.266, 3.078], [2.528, 7.483, 6.917], [3.811, 3.583, 9.337], [12.194, 10.314, 7.699], [1.509, 2.061, 12.368], [7.765, 2.308, 8.354], [9.693, 3.264, 12.083], [6.643, 8.051, 12.316], [2.632, 11.236, 9.099], [7.474, 1.213, 12.248], [7.142, 4.274, 6.717], [1.803, 5.172, 6.248], [4.981, 5.512, 6.499], [2.945, 8.1, 9.204], [7.743, 3.34, 10.832], [2.634, 10.43, 11.319], [9.013, 10.717, 4.848], [3.381, 3.959, 6.572], [8.856, 8.219, 0.614], [2.118, 2.248, 2.595], [12.186, 12.061, 5.43], [0.686, 6.889, 6.684], [0.342, 10.139, 5.588], [11.314, 7.45, 5.254], [6.117, 1.104, 8.501], [3.211, 1.297, 8.63], [5.152, 3.367, 3.073], [9.855, 9.251, 8.104], [10.716, 9.728, 5.925], [10.945, 0.242, 1.838], [10.999, 11.668, 11.418], [10.843, 9.748, 0.987], [3.171, 4.328, 3.551], [7.904, 8.768, 5.187], [4.07, 7.465, 5.585], [0.259, 10.504, 11.987], [11.08, 10.887, 3.62], [0.472, 9.314, 9.748], [9.17, 12.28, 10.026], [2.517, 10.877, 5.022], [9.896, 7.253, 3.612], [0.047, 0.477, 11.227]], "Si": [[5.956, 10.881, 12.165], [7.289, 9.149, 9.193], [6.616, 0.636, 3.357], [4.332, 11.63, 6.288], [9.625, 11.178, 3.57], [3.515, 5.263, 2.462], [1.961, 1.812, 9.239], [0.83, 7.634, 0.819], [4.256, 7.566, 11.498], [10.358, 8.614, 6.839], [10.598, 5.36, 7.928], [5.317, 6.697, 2.815], [11.731, 0.95, 4.817], [4.329, 2.872, 6.25], [1.567, 4.076, 9.424], [9.702, 2.925, 2.617], [3.587, 7.772, 7.92], [12.224, 7.365, 4.063], [6.358, 10.742, 3.376], [6.453, 3.574, 5.599], [2.915, 11.618, 1.798], [7.464, 6.084, 2.309], [2.85, 11.784, 11.909], [5.241, 5.407, 11.48], [10.304, 11.307, 10.161], [11.672, 4.281, 9.611], [8.513, 5.584, 8.872], [3.688, 4.244, 0.351], [5.145, 6.079, 7.86], [12.11, 5.058, 3.805], [8.726, 0.498, 0.267], [9.139, 1.91, 7.97], [9.44, 0.723, 5.291], [11.183, 6.661, 0.692], [9.387, 11.99, 7.249], [8.233, 9.914, 2.29], [4.869, 0.345, 11.363], [7.209, 7.181, 7.918], [5.325, 9.413, 10.46], [1.429, 9.919, 4.601], [4.806, 10.327, 1.745], [11.987, 7.193, 7.637], [7.892, 3.942, 1.624], [8.923, 6.066, 11.036], [11.446, 11.494, 8.181], [5.16, 2.07, 2.347], [10.781, 2.165, 9.579], [0.902, 10.895, 2.577], [6.15, 0.248, 7.299], [12.213, 0.56, 2.566], [9.967, 4.31, 4.424], [7.818, 7.219, 0.314], [0.018, 1.178, 8.251], [10.19, 3.522, 6.566], [12.333, 9.763, 0.839], [6.877, 3.752, 11.965], [12.259, 2.55, 6.373], [8.24, 10.628, 0.079], [3.149, 1.225, 2.907], [5.345, 7.783, 4.899], [2.538, 11.015, 7.632], [8.874, 6.311, 4.131], [5.926, 10.024, 5.529], [3.313, 1.032, 5.201], [2.374, 7.295, 2.443], [5.064, 4.369, 9.413], [10.321, 1.949, 11.81], [4.263, 8.134, 1.374], [1.902, 7.053, 11.255], [1.998, 7.705, 4.676], [7.188, 1.378, 5.456], [5.075, 2.373, 0.08], [1.414, 1.015, 11.314], [0.221, 7.839, 9.79], [7.391, 10.72, 7.417], [1.171, 4.158, 5.378], [8.76, 0.812, 2.575], [1.79, 4.752, 11.613], [9.139, 9.415, 10.678], [8.429, 7.615, 5.987], [10.618, 7.634, 11.03]]}}, "run_times": ["melt and quenches on learned NEPs in LAMMPS, and an anneal on PET-MAD-S 1.6, 6 runs (146 to 147 atoms): 3,704 to 7,616 s each on 4 vCPUs (AMD EPYC, Intel Xeon).", "r²SCAN+rVV10 relaxation in VASP, 6 runs (146 to 147 atoms): 294 to 981 s each on 16 vCPUs (AMD EPYC, Intel Xeon).", "r²SCAN response to a field in VASP, 3 runs (146 to 147 atoms): 892 to 1,411 s each on 16 vCPUs (AMD EPYC).", "r²SCAN+rVV10 force constants in VASP, 3 runs (146 to 147 atoms): 467 to 565 s each on 16 vCPUs (AMD EPYC, Intel Xeon).", "r²SCAN+rVV10 elastic constants in VASP, 6 runs (146 to 147 atoms): 502 to 735 s each on 16 vCPUs (AMD EPYC, Intel Xeon).", "HSE06 levels in VASP, 4 runs (146 to 147 atoms): 49 to 101 s each on 16 vCPUs (AMD EPYC, Intel Xeon).", "r²SCAN optical spectrum in VASP, 4 runs (146 to 147 atoms): 211 to 523 s each on 16 vCPUs (AMD EPYC, Intel Xeon).", "r²SCAN response to a field in VASP, with no result: 54 s on 16 vCPUs (AMD EPYC)."]}